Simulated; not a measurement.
{"material": "amorphous Zr₉₀Ba₁₀ oxynitride with 40% N", "nominal_atomic_percent": {"Ba": 3.87, "N": 24.52, "O": 36.77, "Zr": 34.84}, "how_its_cells_were_made": "The learned potential PET-MAD-S 1.6 cooled 6 melts of about 98 atoms (starting temperature 3900 to 4500 K) at 86 to 260 K/ps, with its pressure corrected to DFT's, to 45% of their starting temperature, and then to 300 K in a few ps. VASP, in r²SCAN+rVV10 without spin, then relaxed each glass's atoms and volume at 0 K. Springs kept the hot anions from pairing. So fast a quench leaves more disorder than a real glass has, and the composition may really crystallise or unmix.", "cell": "Number 1 of 6. One cell's values scatter about the glass's.", "atoms_in_the_cell": {"Ba": 4, "N": 24, "O": 36, "Zr": 34}, "structure": {"method": "A learned potential's quench, last relaxed in r²SCAN+rVV10 by our DFT code.", "cubic_cell_side_angstrom": 11.119, "positions_angstrom": {"Ba": [[2.71, 10.04, 0.66], [9.26, 10.43, 0.57], [2.72, 4.28, 9.52], [9.86, 4.78, 8.01]], "N": [[1.89, 6.21, 2.67], [3.1, 9.8, 4.84], [5.42, 8.01, 7.6], [2.04, 7.64, 10.7], [7.54, 3.44, 3.36], [6.0, 3.56, 0.25], [1.81, 0.52, 2.54], [4.25, 7.32, 5.04], [6.3, 1.69, 8.77], [6.92, 10.33, 7.04], [0.29, 3.11, 10.48], [7.08, 2.43, 6.05], [1.5, 0.99, 5.33], [5.36, 4.71, 8.51], [9.64, 6.04, 4.73], [6.19, 9.51, 4.38], [2.87, 3.36, 1.16], [9.37, 0.35, 5.83], [10.29, 5.64, 2.1], [7.49, 6.25, 0.69], [4.89, 6.14, 2.11], [10.04, 3.27, 4.72], [7.21, 6.2, 3.62], [10.71, 6.1, 10.42]], "O": [[9.97, 8.09, 1.22], [4.05, 4.3, 6.13], [0.72, 0.53, 7.91], [7.43, 8.73, 2.04], [8.86, 0.83, 9.63], [3.83, 10.71, 7.26], [4.99, 3.42, 2.9], [1.98, 8.95, 8.21], [0.7, 9.18, 5.46], [6.59, 0.68, 0.74], [1.04, 6.53, 5.12], [4.85, 0.79, 2.73], [7.33, 8.75, 10.3], [9.53, 8.79, 4.08], [10.04, 8.78, 9.63], [9.66, 2.28, 7.77], [7.94, 6.55, 8.93], [8.89, 2.44, 1.04], [4.91, 9.0, 1.86], [7.55, 0.66, 3.57], [11.04, 3.15, 2.2], [3.69, 2.23, 7.88], [11.0, 6.92, 7.52], [1.0, 3.35, 7.05], [4.35, 1.83, 5.21], [3.72, 1.23, 10.69], [4.5, 9.75, 9.82], [8.41, 3.96, 10.07], [8.64, 8.34, 6.61], [5.06, 6.79, 10.27], [0.5, 0.45, 11.02], [3.16, 6.4, 8.03], [1.14, 8.79, 2.65], [10.12, 0.34, 2.8], [6.64, 5.18, 6.28], [2.1, 3.85, 4.18]], "Zr": [[8.04, 4.68, 4.95], [6.49, 4.84, 2.07], [3.29, 4.71, 2.67], [6.03, 7.84, 0.52], [3.2, 0.53, 4.05], [2.59, 2.94, 5.99], [4.56, 0.58, 8.96], [10.05, 4.2, 0.43], [8.94, 7.15, 2.86], [7.94, 1.08, 7.45], [9.24, 2.17, 3.1], [3.66, 7.96, 9.21], [7.45, 2.11, 10.64], [4.65, 2.24, 1.1], [6.18, 2.09, 4.2], [10.42, 7.62, 5.76], [1.86, 10.41, 6.74], [0.17, 4.93, 3.83], [4.79, 6.11, 6.81], [6.33, 10.45, 2.46], [1.21, 2.05, 1.15], [5.49, 3.15, 7.27], [10.85, 1.41, 9.41], [7.28, 8.55, 8.18], [6.6, 5.17, 9.94], [0.54, 7.77, 9.17], [9.0, 7.24, 10.62], [0.44, 10.49, 3.68], [10.77, 1.85, 6.11], [8.14, 9.94, 5.29], [0.72, 7.07, 1.2], [2.25, 7.77, 4.22], [4.94, 9.38, 6.04], [5.61, 7.51, 3.53]]}}, "density": {"method": "The volume that VASP's r²SCAN+rVV10 gave after the learned potential's quench.", "known_error": "It was 4% from the measured density (root mean square) in 45 oxide glasses and dense films.", "g_per_cm3": 5.51}, "thermal_conductivity": {"method": "Calculated by the harmonic theory of Allen and Feldman, in r²SCAN+rVV10 without spin, by our plane-wave PAW DFT code. That relaxed the cell's atoms again at its volume, to 0.003 eV/Å, and found its force constants by perturbation theory, at 500 eV and Γ. They were interpolated to 4×4×4 wavevectors, with the long-ranged forces of the Born charges. A mode's diffusivity sums its couplings to the others by the heat flux, and we gave that sum's delta function a Gaussian's standard deviation of 1.1 meV, which is four spacings of the lower half of the modes. The modes have Bose–Einstein statistics, and the structure is frozen at every temperature. Anharmonicity, the long free paths of sound waves, any electrons' heat and a film's interfaces are left out.", "known_error": "It usually reads low, and it failed its check on films. For about 55 bulk oxide glasses at room temperature, it gave a median 0.8 of the measured value, and 0.65 to 1.1 for eight in ten. About a quarter of those were measured as diffusivities, which we multiplied by our own heat capacities. For 19 oxide and nitride films the median was 0.8 too, but that range was 0.5 to 1.6, and it predicted the changes between one laboratory's films no better than assuming none. In–Zn and In–Ga–Zn oxides read 0.45 to 0.75, and no oxide of Hf or Zr could be checked. Other temperatures are nearly unchecked, and the cold values can be much lower still, as Si₃N₄'s was at 100 K.", "cautions": ["Some of these results are doubtful; see the notes after them."], "at_300_k_w_per_m_k": 0.881, "along_x_y_and_z_at_300_k_w_per_m_k": [0.891, 0.876, 0.877], "by_temperature_w_per_m_k": {"100 K": 0.443, "150 K": 0.618, "200 K": 0.74, "250 K": 0.823, "300 K": 0.881, "400 K": 0.951, "500 K": 0.99, "600 K": 1.01}, "notes_on_the_results": {"cautions": ["In this cell, the Bragg reflections are near or over our limit for a glass, so there may be some crystalline order."]}}, "dielectric_response": {"method": "Perturbation theory in r²SCAN+rVV10 by our DFT code, on a shifted 2×2×2 mesh, with the ions' part from the harmonic modes at Γ. One soft mode can dominate that part in a cell.", "known_error": "These weren't themselves checked against measurements. In 356 oxide cells both constants were a median 2% above those of a method in VASP, whose static constant erred by about 25% against measured oxides. That one was 1.6 to 1.8 times too high for five of nine films with much La or Zr, and only 0.4 to 0.6 of the four highest measured constants, those of Nb₂O₅, SrTa₂O₆, LaLuO₃ and a bismuth borate.", "electronic_dielectric_constant": 5.79, "static_dielectric_constant": 26.7, "mean_born_charges_e": {"Ba": 2.89, "N": -3.41, "O": -2.76, "Zr": 4.99}}, "notes_on_the_results": {"remarks": ["1 of the 6 melts showed Bragg peaks at first, and ended amorphous only when cooled again, faster."]}, "run_times": ["r²SCAN+rVV10 relaxation, perturbation theory with a field and Allen–Feldman sums in our DFT code (98 atoms): 511 s on 16 vCPUs (AMD EPYC)."]}